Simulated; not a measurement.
{"formula": "BaAcPuO6", "space_group": "P-31c", "property": "magnetic ground state among collinear orders", "method": {"name": "r²SCAN", "program": "dft", "known_error": "On compounds of Ce, Yb and the actinides in our tests, it told rightly whether a magnet has a net moment or is an antiferromagnet in 29 of 41, and gave moments to 30 of 43 that have no magnetic order."}, "notes": ["The moments are spins alone, and a site's is that within a sphere whose radius is about 0.4 of its atom's shortest bond.", "The values with spin–orbit coupling rest on a further run, with no atom moved and the spins started along c. All the others leave it out. A small change in an actinide's spin doesn't show that the coupling matters little.", "A partly filled 5f shell has several states in r²SCAN, and a calculation can end in one that is up to 0.1 eV per atom above the lowest, with another gap and another ranking of the magnetic orders.", "The moments on plutonium are the spins alone, without the orbital moment, which opposes the spin and is usually as large or larger. The real moments on plutonium, and their order, may be quite different, or they may vanish.", "r²SCAN puts the filled 5f levels of plutonium too high and the empty ones too low, so the real gap may be much wider than r²SCAN's, as it was by 1.5 to 2 eV in our tests of three dioxides.", "With spin–orbit coupling a gap in r²SCAN is usually too narrow, so it needn't be nearer the real one than the gap without."], "caution": "Some of these results are doubtful; see the notes after them.", "structure": {"cell": {"a": 6.246, "c": 9.848}, "sites": [["Ba", "2b", 0, 0, 0], ["Ac", "2c", "1/3", "2/3", 0.25], ["Pu", "2d", "2/3", "1/3", 0.25], ["O", "12i", 0.058, 0.4008, 0.6407]], "relaxed_in": "r²SCAN", "starting_structure": "a calculated one from the Alexandria database"}, "values": {"magnetic_order": "ferromagnetic", "kind_of_order_is_decided_in_this_method": false, "net_moment_μB_per_formula_unit": 1.0, "magnetisation_T": 0.07, "site_moments_μB": {"Pu": 1.17, "O": -0.06}, "with_spin_orbit": {"sizes_of_spin_moments_μB": {"Pu": 1.07}, "net_spin_moment_μB_per_formula_unit": 0.95}, "without_it_on_the_same_k_points": {"sizes_of_spin_moments_μB": {"Pu": 1.17}, "net_spin_moment_μB_per_formula_unit": 1.0}, "list_of_orders": [{"order": "spins opposed in 1/3 of the Pu–Pu pairs at 6.10 Å and 2/3 at 6.25 Å", "energy_meV_per_magnetic_atom": -0.1}, {"order": "parallel spins", "energy_meV_per_magnetic_atom": 0}, {"order": "spins opposed in half of the Pu–Pu pairs at 6.10 Å and none at 6.25 Å", "energy_meV_per_magnetic_atom": 0.0}, {"order": "spins opposed in half of the Pu–Pu pairs at 6.10 Å and 2/3 at 6.25 Å", "energy_meV_per_magnetic_atom": 0.1}, {"order": "spins opposed in all of the Pu–Pu pairs at 6.10 Å and none at 6.25 Å", "energy_meV_per_magnetic_atom": 0.1}]}, "ground_state": {"method": "r²SCAN", "program": "dft", "energy_above_hull_meV_per_atom": 84}, "notes_on_the_results": {"notes": ["By their coarse meshes of k-points, the list's energies can be several meV off.", "The lowest orders that were compared lie within 1 meV per magnetic atom of each other, so in this method the crystal would order only below about 10 K, if at all, unless other pairs of spins couple more strongly.", "The magnetic order is undecided, since the lowest states are too close to rank with confidence. One of them has opposed spins and no net moment, and the values are for another.", "This is the lowest state found from seven collinear starts. The list's distances and energies, per Pu, are from rougher runs with fewer k-points, on the structure relaxed from parallel spins. The differences below zero are too small for those runs to tell, and the lowest had no final run. In the rougher runs, an opposed order at −0.1 meV per Pu has a gap in r²SCAN that is 0.06 eV wider than parallel spins'. The list leaves out further states, from +0.2 up."]}}